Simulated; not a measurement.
{"formula": "YIr2Ga3", "space_group": "Cmcm", "property": "Bader charges", "method": {"name": "r²SCAN, with Bader's analysis of the density", "program": "our DFT code", "known_error": "In our tests on over 100 crystals, our DFT code's and VASP's mean charges of an element differed by 0.01 e in the median, and by about 0.3 e at most, in perchlorates, where our DFT code's match a calculation with all the electrons."}, "notes": ["Sites are numbered by element in the order of the structure's list, and are given only where an element's atoms differ by 0.05 e or more.", "A Bader charge is not an oxidation state: in a salt it's usually smaller, and in an alloy it also counts how the atoms share the space.", "Our own script averages the atoms' charges, and gives any maximum of the density on a bond between two like atoms of a non-metal or metalloid to those atoms.", "Electrons between the atoms, as in an electride, count as an atom's unless the density has a maximum there.", "The values leave out spin–orbit coupling."], "structure": {"cell": {"a": 9.236, "b": 7.939, "c": 5.659}, "sites": [["Y", "4c", 0, 0.1401, 0.25], ["Ir", "8e", 0.2748, 0, 0], ["Ga", "4c", 0, 0.517, 0.25], ["Ga", "8g", 0.1629, 0.7779, 0.25]], "relaxed_in": "r²SCAN", "starting_structure": "a calculated one from the Alexandria database"}, "values": {"mean_charges_e": {"Y": 1.74, "Ir": -1.28, "Ga": 0.27}, "charges_of_unlike_sites_e": {"Ga1": 0.36, "Ga2": 0.23}, "mean_basin_volumes_Å3": {"Y": 15.7, "Ir": 22.1, "Ga": 14.6}}, "ground_state": {"method": "r²SCAN", "program": "our DFT code", "energy_above_hull_meV_per_atom": 62, "magnetic_order": "none"}, "run_times": {"this_property": ["Our DFT code, r²SCAN single point with Bader charges (12 atoms, 420 k-points): 72 s on 4 vCPUs (Intel Xeon)."]}}